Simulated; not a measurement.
{"formula": "ScAlO3", "space_group": "Pnma", "property": "point defect", "of": {"defect": "Cl on O's site", "site": ["O", "4c", 0.4555, 0.25, 0.6208]}, "method": {"name": "HSE06 supercell at one k-point, with the atoms held where r²SCAN left them after a search in PBEsol, and corrected for its size", "program": "VASP 6.6.1, with our DFT code for the band gap and the permittivities, and pydefect 0.10.1 for the correction", "known_error": "Twenty donors' levels were 0.13 eV from measured ones on average, but the eight deeper than 0.1 eV were 0.3 off and the worst 1.2."}, "notes": ["Charges from +1 to −1 were calculated, in a supercell of 80 atoms whose images lie 9.9 Å apart. There, at one mean-value k-point, away from Γ, VASP relaxed nine defect structures with PBEsol, and then, with r²SCAN, the best at each charge that the defect held. A relaxation stops, often at its first step in the second functional, once it is predicted to gain under 4 meV more in the first or 8 meV in the second, and that gain is counted. One that runs out of steps may have up to 50 meV left. The size correction (after Kumagai and Oba) uses a static permittivity of 16 to 20 by axis. Of two sites it is on the one that is lowest at a charge of +1, by 0.19 eV in PBEsol. Its other charges were started only there, and on another site its levels may differ.", "Only the nearest neighbours are listed, so longer bonds may be left out.", "The remaining notes are on the crystal's structure and ground state.", "The gap in r²SCAN is typically 20 to 30% too narrow, by our tests."], "caution": "Some of these results are doubtful; see the notes after them.", "values": {"host_band_gap_eV": 6.57, "stable_charges": [1, 0], "further_charges_may_be_stable": true, "transition_levels": [{"charges": "+1/0", "above_valence_band_eV": 5.96, "below_conduction_band_eV": 0.61}]}, "structure": {"cell": {"a": 5.223, "b": 7.211, "c": 4.929}, "sites": [["Sc", "4c", 0.0695, 0.25, 0.4784], ["Al", "4a", 0, 0, 0], ["O", "4c", 0.4555, 0.25, 0.6208], ["O", "8d", 0.1947, 0.5617, 0.6915]], "relaxed_in": "r²SCAN", "starting_structure": "a measured one from the Crystallography Open Database"}, "ground_state": {"method": "r²SCAN", "program": "our DFT code", "energy_above_hull_meV_per_atom": 15, "magnetic_order": "none"}, "notes_on_the_results": {"notes": ["VASP then ran HSE06 on two of the defect's structures and on the perfect cell, with the atoms held. Those are the states that were stable in r²SCAN or might become so, and the hybrid hasn't tested any other charge. The valence-band top is the perfect cell's highest level, moved by r²SCAN's step from its k-point to the true top, and the gap of 6.6 eV is HSE06's by our DFT code.", "As the Fermi level rises through the gap, the defect's charge goes from +1 to 0. (+1/0) lies 5.96 eV above the valence-band top and 0.61 eV below the conduction-band bottom. No negative state was found to be stable in the gap (but no starting structure put a second electron into the first one's distortion).", "Counting from the valence-band top, the study from r²SCAN's energies, in the same gap, has (+1/0) at 5.64 eV. That study's energy at a charge of 0 isn't plain r²SCAN's, whose self-interaction tends to spread a carrier. The trapped electron's energy is taken from its orbital, as calculated in the same structure without that carrier.", "At a charge of +1, it has 2 Al at 2.22 Å and 2 Sc at 2.35 to 2.43 Å, where O had 2 Al at 1.91 Å and 2 Sc at 2.06 to 2.13 Å. At a charge of 0, with one unpaired electron and 89% of the atoms' spin on two Sc, it has 2 Al at 2.22 Å and 2 Sc at 2.38 to 2.44 Å, where O had 2 Al at 1.91 Å and 2 Sc at 2.06 to 2.13 Å, and lies 0.3 Å off the site.", "With self-interaction taken out, the study in r²SCAN traps an electron 0.94 eV from the conduction-band bottom, at a charge of 0. Methods can differ by half an eV or more on such a carrier, even on one structure.", "At a charge of −1 the extra electrons spread widely from each of the search's usual starting structures that settled in PBEsol, whose conduction band lies too low. So four distorted starting structures were relaxed again at a k-point where that band lies 0.13 eV higher. None gave a settled structure with those electrons localised in the gap. A DX centre isn't ruled out.", "HSE06 often makes so wide a gap too narrow, by a few tenths of an eV or, in the widest, by over 2 eV, so levels may lie further from one edge or both than is given, and one just inside the true gap may be missed."]}, "run_times": {"this_property": ["Our DFT code, r²SCAN single point (20 atoms, 72 k-points): 7 s on 4 vCPUs (AMD EPYC).", "Our DFT code, HSE06 single point with band energies (20 atoms, 36 k-points, bands at 4 k-points): 47 s on 16 vCPUs (AMD EPYC).", "Our DFT code, r²SCAN single point with band energies (20 atoms, 96 k-points, bands at 4 k-points): 13 s on 4 vCPUs (AMD EPYC).", "Our DFT code, r²SCAN DFPT Γ-point phonons, permittivity and Born charges with their ground state (20 atoms, 72 k-points, further k-points of its own for the field's response): 28 s on 16 vCPUs (AMD EPYC).", "pydefect, finite-size charge corrections, 15 runs: 1 to 3 s each on 4 vCPUs, summing to 31 s.", "Its runs, timed or not, include those on the perfect crystal, and the semilocal search for the defect's structures."]}}